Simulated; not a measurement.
{"property": "capture of carriers at a defect's level", "host": "germanium", "formula": "Ge", "space_group": "Fd-3m", "defect": "Al on a site of Ge next to In on a site of Ge", "symbol": "Al_Ge–In_Ge", "level": "(0/-1)", "series": ["Capture at the levels of Al_Ge–In_Ge in germanium", "Capture at the (0/-1) level of Al_Ge in germanium, alone and with a neighbouring defect", "Capture at the (0/-1) level of In_Ge in germanium, alone and with a neighbouring defect"], "method": "Every value is calculated by DFT, and not measured, in our plane-wave PAW DFT code. Each is under its method's name: the screened hybrid HSE06; DD-r²SCAN, which is r²SCAN with a share of 1/ε∞ = 0.065 of unscreened exact exchange; the middle-range hybrid HISS; or plain r²SCAN, whose gap is too narrow. The cell has 216 sites, on the measured lattice (at 298 K, doi:10.1107/S0021889875010965), with a shifted 2×2×2 k-mesh and smooth cutoffs centred on 360 eV (HSE06 and HISS) and 390 eV (DD-r²SCAN and r²SCAN). The defect's runs and the band edges take large frozen cores for Ge. Each charge's start came from a search of many sites, shapes and spins in r²SCAN and HSE06, on an earlier build. HSE06 relaxed those starts. To find two states that a downhill path joins, one charge's structure is then given the other charge and relaxed. Each method relaxed both states at those spins, and followed each along the line through the minima, with closed shells kept unpolarised. Lower electronic states were searched for at both minima's structures, and not at the other points. The points take a looser SCF tolerance than the default, which moved a test's energy by under 0.2 meV. Where the carrier leaves its orbital on the defect, the difference of the two curves is extended as a straight line. Levels have Kumagai and Oba's correction (Phys. Rev. B 89, 195205), and count from that method's own band edges. Cross-sections follow Alkauskas, Yan and Van de Walle (Phys. Rev. B 90, 075202), on each method's anharmonic curves. All take HSE06's electron–phonon coupling with the bands within 26 meV of the edge, uncorrected for the cell's charge, and a point charge's Sommerfeld factor at HSE06's harmonic mean mass. That analysis is by our own code. There is no spin–orbit coupling, dispersion term, vibrational entropy or narrowing of the gap by vibrations.", "lab_check": {"result": "This kind missed most of the marks that were set before it was compared with measurements. Only its levels passed. The figures are HSE06's, mostly for Si, Ge and GaN, and no gate oxide or silicon nitride was checked.", "levels": "Passed in HSE06 and DD-r²SCAN, and missed in the other two. 55 of 57 were found, and missed by 0.13 eV on average (10% of the gap), and by up to 0.67. DD-r²SCAN's missed by 0.13, HISS's by 0.18 and r²SCAN's by 0.28. Differences within a host missed by 0.14 eV, which is 90% of their mean size, though those over 0.2 eV had the right sign in 93% of pairs. The only three in oxides (Ga₂O₃ and ZnO) were all about 0.4 eV too shallow (34 to 71% of their depth). HSE06's gaps of GaN and AlN are 8% too narrow, and the other hybrids' 5 to 16% too wide. Oxides' gaps may be further off.", "relaxation_energies": "Missed. 20 were too large by 0.17 eV on average (53% of the measured mean), as an offset and not a factor, and the other hybrids' were larger still. In GaN about 0.07 eV of that comes from how the measured ones are defined. Changes within a host were good to 28%, and those over 0.1 eV had the right sign in 96% of pairs. Ten phonon energies were 37% too low, largely as they leave out the ions beyond the cell.", "light": "Missed. All 16 energies were too low, by 0.45 eV on average (17%; DD-r²SCAN's missed by 12% and HISS's by 11%) and by up to 1.3 in ZnO, though changes over 0.2 eV within a host all had the right sign. Ten widths in GaN were within 11% on average, but their order was unreliable.", "cross_sections": "Missed badly. 30 of 44 got a value. The 16 that release under three times their relaxation energy were off by a median factor of 10, and by up to 10⁵. The other 14 were off by a median factor of about 6,000, and by up to 10¹⁰ or more, nearly all too low, as were all 7 at attractive centres.", "barriers": "Missed. The cross-sections' own had a value for only 11, which missed by 0.02 eV on average, or as much as their size. Of the 16 classical barriers on the curves, 8 were under 0.1 eV, and the rest were 0.12 to 2.3 eV. So a high barrier or a small cross-section here doesn't show that the real capture is slow."}, "known_error": "A random sample, of 69 levels of 25 defects, was repeated in HSE06 in a cell about twice as large, at one k-point. In gaps over 2 eV the levels moved by 0.3% of the gap on average, the relaxation energies by 1.5% of their mean and the barriers by 5% of theirs. In narrower gaps those were 1.3%, 7% and 27%, the last mostly in a few cases. Cross-sections typically moved under twofold, but at worst by over 10⁵ (in Ge). By the later, fuller set of those repeats, about one in nine distances between the minima, and one in seven Huang–Rhys factors, moved by 10% or more. Searching 26 crossings in all coordinates changed their barriers by about 20% of their mean, and lowered 5 by over 0.1 eV. In a small cell, VASP's HSE06 repeated 172 sums of the two relaxation energies to 0.3% of their mean in the wider gaps, and to 0.5% in the narrower. In one more it ended in another electronic state, and was 55% higher. A barrier that rests on an extended curve is rough. Searching 61 defects again, with three times the random moves, found a lower state at 7 of their 183 stable charges (4%).", "definitions": "Q is the mass-weighted distance along the straight line from the higher charge's minimum (x = 0) to the lower's (x = 1). A charge's relaxation energy is its energy at the other's structure above its own minimum. Its phonon energy is from the cell's curvature along Q about that minimum, and its Huang–Rhys factor counts the phonons in its relaxation. A barrier on the curves is the least classical energy at which the two states meet, with the carrier at its band's edge. Tunnelling or a crossing off the line can make a real activation energy far lower, and a repulsive centre's field adds to it. Marcus's is (released − λ)²/4λ, for the mean relaxation energy λ, where the two are within twofold. A capture is inverted if it releases more than the final charge's relaxation energy. Light's energies are vertical ones, between the level and that band's edge. They're given where they lie in the gap and both charges keep the carrier on the defect, and don't show that it glows. A width is at half height, for a Gaussian. It takes one vibration along the line for all those in the cell, and so is narrower than they would give wherever soft and stiff ones both take part. A cross-section is for direct capture by many phonons alone, into one final structure, and is the coefficient over √(3kT/m), with the density-of-states mass. It leaves out capture through excited or hydrogen-like states, other vibrations, Auger capture and light, so a real one can be far larger. The carrier is taken to be in its band, though many oxides trap holes by themselves. A host's atom between the sites, with an empty site beside it, has sometimes just swung aside by about 1 Å, with its bonds whole. A small v is a vacancy.", "notes_with_values_in_HSE06_unless_they_name_another_method": ["Some of these results are doubtful; see the notes after them."], "band_gap_eV": {"HSE06": 0.79, "DD-r²SCAN": 0.7, "HISS": 1.06, "r²SCAN": 0.45}, "level_above_valence_band_eV": {"HSE06": 0.13, "DD-r²SCAN": 0.07, "HISS": 0.21}, "distance_between_the_minima_u½Å": {"HSE06": 1.93, "DD-r²SCAN": 1.48, "HISS": 2.29}, "longest_move_of_an_atom_Å": {"HSE06": 0.12, "DD-r²SCAN": 0.08, "HISS": 0.16}, "states": [{"charge": 0, "net_spin_μB": 0, "structure_in_HSE06": "One In lies on a 4-fold site of Ge, with 3 Ge at 2.55 Å and 1 Al at 2.90 Å. One Al lies 0.30 Å from a 4-fold site of Ge, with 3 Ge at 2.42 Å and 1 In at 2.90 Å. Those two atoms are 2.90 Å apart.", "relaxation_energy_eV": {"HSE06": 0.09, "DD-r²SCAN": 0.02, "HISS": 0.15}, "phonon_energy_meV": {"HSE06": 14, "DD-r²SCAN": 15, "HISS": 15}, "Huang_Rhys_factor": {"HSE06": 6.0, "DD-r²SCAN": 1.4, "HISS": 9.8}}, {"charge": -1, "net_spin_μB": 1, "structure_in_HSE06": "One In lies on a 4-fold site of Ge, with 3 Ge at 2.55 Å and 1 Al at 2.69 Å. One Al lies on a 4-fold site of Ge, with 3 Ge at 2.43 Å and 1 In at 2.69 Å. Those two atoms are 2.69 Å apart.", "relaxation_energy_eV": {"HSE06": 0.15, "DD-r²SCAN": 0.09, "HISS": 0.24}, "phonon_energy_meV": {"HSE06": 19, "DD-r²SCAN": 19, "HISS": 21}, "Huang_Rhys_factor": {"HSE06": 7.7, "DD-r²SCAN": 4.4, "HISS": 11.0}}], "electron_capture": {"reaction": "Al_Ge–In_Ge(0) + e⁻ → Al_Ge–In_Ge(-1)", "centre": "neutral", "energy_released_eV": {"HSE06": 0.66, "DD-r²SCAN": 0.63, "HISS": 0.85}, "barrier_rests_on_an_extended_curve_in": "HSE06, DD-r²SCAN and HISS", "barrier_on_the_curves_eV": {"HSE06": 0.27, "DD-r²SCAN": 0.42, "HISS": 0.28}, "Marcus's_barrier_eV": {"HSE06": 0.63, "HISS": 0.56}, "emitted_light_eV": {"HSE06": 0.51, "DD-r²SCAN": 0.54, "HISS": 0.61}, "its_width_at_0_K_eV": {"HSE06": 0.13, "DD-r²SCAN": 0.1, "HISS": 0.17}, "absorbed_light_that_frees_the_carrier_eV": {"HSE06": 0.75, "DD-r²SCAN": 0.65, "HISS": 1.0}, "doubts_on_the_cross_section": "In HSE06 the capture releases over three times its relaxation energy, where one vibration gives far too little, and other routes usually take over.", "direct_multiphonon_cross_section_at_300_K_cm²": {"HSE06": 3.7e-19, "DD-r²SCAN": 4.7e-21, "HISS": 2.4e-19}, "its_range_among_the_hybrids_in_decades": 1.9, "in_HSE06": {"coupling_eV_per_u½Å": 0.0091, "coupling_taken_at": "Al_Ge–In_Ge(0)", "Sommerfeld_factor_at_300_K": 1.0, "coefficient_at_300_K_cm³_per_s": 9.2e-12, "cross_section_cm²": {"150 K": 1.2e-21, "450 K": 4.6e-18}, "its_activation_energy_near_300_K_eV": 0.19}}, "hole_capture": {"reaction": "Al_Ge–In_Ge(-1) + h⁺ → Al_Ge–In_Ge(0)", "centre": "attractive", "energy_released_eV": {"HSE06": 0.13, "DD-r²SCAN": 0.07, "HISS": 0.21}, "barrier_rests_on_an_extended_curve_in": "HSE06 and HISS", "barrier_on_the_curves_eV": {"HSE06": 0.0, "DD-r²SCAN": "not found, as the level stops moving", "HISS": 0.01}, "Marcus's_barrier_eV": {"HSE06": 0.0, "HISS": 0.0}, "emitted_light_eV": {"DD-r²SCAN": 0.05, "HISS": 0.06}, "absorbed_light_that_frees_the_carrier_eV": {"HSE06": 0.28, "DD-r²SCAN": 0.16, "HISS": 0.45}, "doubts_on_the_cross_section": "A value over 1.1e-13 cm² passes what s-wave scattering allows at 300 K, so it only shows that the capture is very fast.", "direct_multiphonon_cross_section_at_300_K_cm²": {"HSE06": 2.6e-13, "HISS": 2.8e-13}, "its_range_among_the_hybrids_in_decades": 0.0, "in_HSE06": {"coupling_eV_per_u½Å": 0.035, "coupling_taken_at": "Al_Ge–In_Ge(0)", "Sommerfeld_factor_at_300_K": 3.2, "coefficient_at_300_K_cm³_per_s": 4.9e-06, "cross_section_cm²": {"150 K": 5.8e-13, "450 K": 1.6e-13}, "its_activation_energy_near_300_K_eV": -0.03}}, "agreement_between_methods": {"the_level_lies": {"in the gap's lower half": "HSE06, DD-r²SCAN and HISS"}, "the_lower_barrier_on_the_curves_is": {"the hole's": "HSE06 and HISS"}, "the_electron's_capture_is": {"inverted": "HSE06, DD-r²SCAN and HISS"}, "the_hole's_capture_is": {"inverted": "HSE06, DD-r²SCAN and HISS"}, "range_of_λ_among_the_hybrids_as_percent_of_its_mean": 115}, "atoms_in_HSE06": {"orbital_that_takes_the_carrier": "By Löwdin's projections at x = 0.5 and one k-point, which can make like atoms differ, it has 18% on In1 (mostly p) and 17% on Al1 (mostly p), and 18% on the half of the atoms that is furthest from the defect.", "bonds_and_near_distances_that_change_most_Å_from_0_to_-1": ["In1–Al1 2.903 → 2.691", "Ge2–Ge8 2.479 → 2.451", "Ge1–Ge9 2.479 → 2.451", "Ge7–Ge3 2.479 → 2.451", "Ge10–Ge6 2.469 → 2.444", "Ge11–Ge4 2.469 → 2.444"], "columns": "atom | place at x = 0, in Å from the defect's middle | move to x = 1, in Å | moments at x = 0 and 1, in μB", "nearest_atoms": ["In1 | -0.84 -0.84 -0.84 | 0.06 0.06 0.06 | 0.00 0.23", "Al1 | 0.84 0.84 0.84 | -0.07 -0.07 -0.07 | 0.00 0.19", "Ge1 | -0.84 2.07 2.07 | 0.05 0.01 0.01 | 0.00 0.03", "Ge2 | 2.07 2.07 -0.84 | 0.01 0.01 0.05 | 0.00 0.03", "Ge3 | 2.07 -0.84 2.07 | 0.01 0.05 0.01 | 0.00 0.03", "Ge4 | 0.82 -2.21 -2.21 | -0.05 -0.01 -0.01 | 0.00 0.03", "Ge5 | -2.21 -2.21 0.82 | -0.01 -0.01 -0.05 | 0.00 0.03", "Ge6 | -2.21 0.82 -2.21 | -0.01 -0.05 -0.01 | 0.00 0.03", "Ge7 | 3.48 0.63 3.48 | 0.01 0.00 0.01 | 0.00 0.03", "Ge8 | 3.48 3.48 0.63 | 0.01 0.01 0.00 | 0.00 0.03", "Ge9 | 0.63 3.48 3.48 | 0.00 0.01 0.01 | 0.00 0.03", "Ge10 | -3.58 -0.72 -3.58 | -0.01 0.00 -0.01 | 0.00 0.03", "Ge11 | -0.72 -3.58 -3.58 | 0.00 -0.01 -0.01 | 0.00 0.03"]}, "curves_in_HSE06": {"columns": "x | Q in u½Å | the cell's energy in eV above its own minimum, of Al_Ge–In_Ge(0) | of Al_Ge–In_Ge(-1). Brackets mark a point that the curve leaves out, as one charge's electrons are changing their state there or before it, and a dash one that wasn't obtained.", "points": ["-5.21 | -10.08 | 2.602 | –", "-3.87 | -7.49 | 1.409 | –", "-2.57 | -4.96 | 0.607 | (1.381)", "-1.23 | -2.38 | 0.138 | 0.655", "0.00 | 0.00 | 0.000 | 0.149", "0.25 | 0.48 | 0.006 | 0.086", "0.50 | 0.97 | 0.023 | 0.040", "0.75 | 1.45 | 0.053 | 0.010", "1.00 | 1.93 | (0.086) | 0.000", "1.94 | 3.75 | (0.269) | 0.164", "2.75 | 5.32 | (0.716) | 0.572", "3.61 | 6.97 | – | 1.509", "4.19 | 8.10 | – | 2.694"]}, "host_crystal": {"primitive_cell_Å": ["0.0000 2.8289 -2.8289", "-2.8285 -2.8288 0.0000", "0.0000 2.8289 2.8289"], "supercell_matrix": [[3, 6, 3], [3, 0, 3], [3, 0, -3]], "nearest_image_Å": 17, "means_over_directions_in_HSE06": {"optical_permittivity": 15.36, "static_permittivity": 15.4}, "masses_of_one_band_and_valley_in_HSE06": {"electron": {"density_of_states": 0.21, "harmonic_mean": 0.12}, "hole": {"density_of_states": 0.39, "harmonic_mean": 0.077}}}, "notes_on_the_results": {"notes_with_values_in_HSE06_unless_they_name_another_method": ["In the search for starts this pair at 0 and -1 lay above its separated parts at every Fermi level, so there it isn't bound, and would last only while they can't move.", "In HSE06 the curves leave out one or more points at or between the minima, from where the energy or slope breaks from their trend, so barriers beyond that are less sure.", "In DD-r²SCAN the level stops moving along the line before it reaches the valence band. An excited state, which an extended curve may follow, or other motions could still take it there, so this doesn't show that holes are captured slowly.", "In r²SCAN a carrier spread over the cell on relaxing, so there are no values."]}, "run_times": ["HSE06 relaxation and search for lower electronic states in our DFT code, 3 runs (216 atoms): 36 to 43 s each on one H100.", "HSE06 in our DFT code: both charges' relaxations, the points of both curves, and the searches for lower electronic states (216 atoms): 333 s on one H100.", "HSE06 relaxation of the perfect supercell, and band edges in the primitive cell, in our DFT code (216 atoms): 15 s on one H100.", "HSE06 electron–phonon couplings with the band edges in our DFT code (216 atoms): 288 s on one H100.", "DD-r²SCAN in our DFT code: both charges' relaxations, the points of both curves, and the searches for lower electronic states (216 atoms): 576 s on one H100.", "DD-r²SCAN relaxation of the perfect supercell, and band edges in the primitive cell, in our DFT code (216 atoms): 21 s on one H200.", "HISS in our DFT code: both charges' relaxations, the points of both curves, and the searches for lower electronic states (216 atoms): 379 s on one H100.", "HISS relaxation of the perfect supercell, and band edges in the primitive cell, in our DFT code (216 atoms): 36 s on one H200.", "r²SCAN in our DFT code: both charges' relaxations, the points of both curves, and the searches for lower electronic states (216 atoms): 3,921 s on 32 vCPUs (Intel Xeon 6975P-C).", "r²SCAN relaxation of the perfect supercell, and band edges in the primitive cell, in our DFT code (216 atoms): 46 s on 32 vCPUs (AMD EPYC)."]}